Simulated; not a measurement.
{"formula": "ZnTa2(P2O7)3", "space_group": "P2_1/c", "property": "band gap under pressure", "method": {"name": "r²SCAN, from cells of slightly less and more volume with the shape and atoms relaxed, at 0 K", "program": "dft", "known_error": "In our tests of r²SCAN on nine mostly stiff crystals without moments, the gap's dE/d ln V was on average 1.0 eV from the measured one and its dE/dP 7 meV per GPa, though a soft crystal's error per GPa can be many times that."}, "notes": ["The slopes leave out spin–orbit coupling, which can change them.", "The remaining notes are on the crystal's structure and ground state.", "In a wide-gap oxide of Ti, V, Nb, Ta, Mo or W, the gap in r²SCAN is typically 0 to 15% below the measured edge of absorption, by our tests.", "With spin–orbit coupling a gap in r²SCAN is usually too narrow, so it needn't be nearer the real one than the gap without."], "caution": "The crystal's structure or ground state is in some doubt; see the notes after the results.", "structure": {"cell": {"a": 6.539, "b": 7.908, "c": 16.585, "beta": 112.21}, "sites": [["Zn", "2a", 0, 0, 0], ["Ta", "4e", 0.2946, 0.0231, 0.3332], ["P", "4e", 0.1809, 0.6031, 0.3383], ["P", "4e", 0.206, 0.1168, 0.5194], ["P", "4e", 0.446, 0.6077, 0.6646], ["O", "2c", 0, 0, 0.5], ["O", "4e", -0.0074, 0.0775, 0.2553], ["O", "4e", 0.1392, 0.4996, 0.404], ["O", "4e", 0.1697, 0.2155, 0.05], ["O", "4e", 0.2035, 0.7049, 0.8558], ["O", "4e", 0.2421, 0.1146, 0.4327], ["O", "4e", 0.2729, 0.6354, 0.5779], ["O", "4e", 0.3576, 0.576, 0.737], ["O", "4e", 0.3874, 0.245, 0.3059], ["O", "4e", 0.399, 0.022, 0.5878], ["O", "4e", 0.4092, 0.5573, 0.3297]], "relaxed_in": "r²SCAN", "starting_structure": "a guess, made by putting other elements into another crystal's structure, and relaxing or resizing it with learned potentials"}, "values": {"gap_slope_with_pressure_meV_per_GPa": -36.7, "gap_slope_with_log_volume_eV": 1.31, "least_direct_gap_slope_with_log_volume_eV": 1.64, "hydrostatic_bulk_modulus_GPa": 35.7}, "ground_state": {"method": "r²SCAN", "program": "dft", "energy_above_hull_meV_per_atom": 0, "band_gap_eV": 3.87, "band_gap_with_spin_orbit_eV": 3.76, "magnetic_order": "none"}, "notes_on_the_results": {"notes": ["With 2% less and more volume (steps of 0.02 in ln V), and the shape and atoms relaxed, the pressure changes by +0.72 and −0.71 GPa, which is a bulk modulus of 35.7 GPa. Each 1% of volume changes a by 0.25%, b by 0.35% and c by 0.53%, and the angles too.", "The r²SCAN gap changes by −30 meV when squeezed and by +22 meV when stretched, so dE/d ln V is 1.31 eV and dE/dP is −36.7 meV per GPa.", "The least direct gap changes by −30 meV when squeezed and by +36 meV when stretched, so its dE/d ln V is 1.64 eV and its dE/dP is −46.1 meV per GPa.", "The remaining notes are on the crystal's structure and ground state.", "The ground state's band edges weren't searched for again with spin–orbit coupling, so its gap with that may be too wide."]}, "run_times": {"this_property": ["r²SCAN relaxation in a fixed cell, 7 runs (60 atoms, 48 k-points): from 52 s (5 steps) to 3.0 min (7 steps) on 16 vCPUs, summing to 13 min.", "r²SCAN single point with band energies, 3 runs (60 atoms): from 29 s (12 k-points, bands at 35 k-points) to 34 s (18 k-points, bands at 34 k-points) on 16 vCPUs (Intel Xeon), summing to 95 s.", "Together these used 3.9 vCPU-hours."]}}